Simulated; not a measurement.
{"title": "HBr splitting its H–Br bond, from starts over Mo and O, on Mo(110), with half a layer of O in threefold hollows (2×1)", "sort": "an etchant's dissociation", "process": "chemical etching, by neutral molecules or atoms in a vacuum, with no ions, light or solvent", "equation": "the surface + HBr(g) → Br (on 3 Mo) + H (on 1 O)", "notation": "A star marks an atom that is bound to the rest of the solid, a dot a dangling bond, and (g) one molecule or atom in the gas.", "surface": "Mo(110), with half a layer of O in threefold hollows (2×1).", "molecules": ["HBr, hydrogen bromide"], "series": [{"series": "A molecule parts over two of the surface's atoms (the proton's relay: none; the surface: Mo(110), with half a layer of O in threefold hollows (2×1); the atoms to which its halves are drawn: Mo and O)", "what_changes": "the etchant", "here": "HBr"}, {"series": "A molecule parts over two of the surface's atoms (the etchant: HBr; the proton's relay: none; the atoms to which its halves are drawn: a cation and O)", "what_changes": "the surface and its site", "here": "Mo(110), with half a layer of O in threefold hollows (2×1); Mo and O"}], "method": {"slab": "The slab was cut from the bulk crystal, with 4 atomic layers. The lowest 2 are held at the bulk's places. For this record DFT relaxed all but the 32 held atoms of the slab's 72 (Mo₆₄O₈), in a periodic cell of 10.89 by 10.89 Å at 109° (1.12 nm²) that is 22.5 Å high.", "dft": "Plane-wave PAW DFT, with a cutoff of 540 eV (around which the plane waves fade out), a 3×3 mesh of k-points centred on Γ, Gaussian smearing of 0.2 eV and a dipole correction. Each gas is one molecule in a box, at the same cutoff. Structures were converged on r²SCAN+rVV10's own forces, to 0.03 eV/Å unless a doubt says otherwise, by our optimiser, in which a learned potential only chooses the next point. Each energy is then a single point with a search for lower electronic states, magnetic ones included. The values in rev-vdW-DF2 and RPBE are such single points on r²SCAN+rVV10's structures, and not those methods' own minima or saddles. RPBE has no dispersion term, so can put a state that dispersion binds, as it does a large adsorbed molecule, far too high.", "search": "Paths were searched with the potential PET-MAD (PET-MAD-S 1.6, learned from r²SCAN without spin), with D3(BJ) added. From 6 choices of reacting atoms it relaxed 80 poses with the bonds half made, tried to climb from 9 of them to saddles, and drove the bonds from 10 other starts, and found 10 paths, repeats included. The choices were of these sorts: over two bonded atoms; over two atoms that aren't bonded. One of the lowest paths was then tried in DFT. A lower path, or another reaction altogether, may exist. Any barrier between the gas and the path's start wasn't searched for in DFT. Beside those counts, a second search from 28 new starts, with another learned potential, offered DFT two further paths.", "zero_point_terms": "They are harmonic, from the vibrations of 7 atoms at and around the reacting bonds, with all the others held."}, "known_errors": ["This sort of step hasn't been checked against measurements. Where 17 saddles from the same search were set against experiments, mostly for small molecules on silicon and metals, r²SCAN+rVV10's energy from the gas was off by 0.38 eV on average (70% of their mean size), and too low in 16. In a related check of 14 measured bonds of H, O, Cl and I atoms to metals, r²SCAN+rVV10 overbound by a mean 12% (28% in the four with a halogen), where RPBE erred by 5%.", "In a random 44 steps with a whole barrier, a harder search from another seed moved that by a mean 0.04 eV (3%), and lowered no highest saddle by over 0.05 eV, but in two it found only a barrier 0.3 or 0.5 eV (5 or 48%) higher. Of eight with a partial or stray path, it lowered one by 1.05 eV (75% of those barriers' mean). Of 11 with no barrier, it gave a saddle in one. ", "Energies are electronic ones, extrapolated to no smearing, with no zero-point, thermal or entropy terms and no spin–orbit coupling. They hold for this slab and coverage, and the slab's size wasn't varied for this case."], "doubts": ["The pattern of O is borrowed from W(110)."], "reacting_bonds": {"mechanism_searched": "The molecule's Br is drawn towards Mo, but may end elsewhere. Its H is drawn towards O, but may end elsewhere.", "site_and_mechanism": "over two atoms that aren't bonded", "bonds_to_break": ["Br73–H74"], "pairs_that_the_search_drew_together": ["Mo49–Br73", "O68–H74"]}, "outcome": "No barrier was found along this path. DFT followed it downhill to the reacted state. It starts 0.27 eV below the reactants apart, with the gas's nearest atom 2.7 Å from one of the surface's. The gas can also stay whole, as the adsorbed complex, and the barrier from that is unknown.", "values": [{"quantity": "barrier from the path's start to its end", "definition": "No saddle was found, in r²SCAN+rVV10. The other methods didn't test that.", "eV": {"r²SCAN+rVV10": 0.0}}, {"quantity": "adsorption energy", "definition": "The energy of the adsorbed complex less that of the reactants apart. It's negative where the gas binds, before it reacts. Only places near the reacting sites were searched.", "eV": {"rev-vdW-DF2": -0.41, "RPBE": 0.15}, "zero_point_term_to_add_eV": {"r²SCAN+rVV10": 0.03}}, {"quantity": "reaction energy", "definition": "The energy of the path's end less that of the reactants apart. It's negative where the step releases energy. The product is the minimum in which this path ends, and may not be the lowest.", "eV": {"r²SCAN+rVV10": -1.68, "rev-vdW-DF2": -1.43, "RPBE": -0.69}, "agreement": "The slab's 2 methods with dispersion agree on the sign, and span 0.25 eV, or 15% of r²SCAN+rVV10's value. RPBE, without dispersion, has the same sign as r²SCAN+rVV10.", "zero_point_term_to_add_eV": {"r²SCAN+rVV10": 0.15}}], "states": {"about": "All of these are r²SCAN+rVV10's, unless a key names another method. An atom's number is its place in the cell, and a bonded neighbour is any atom within about 1.3 times the sum of the covalent radii, which at a saddle can be a mere contact. Energies count from the surface before the step, with any arriving gas far away. Stiff vibrations are the harmonic ones above 1300 cm⁻¹, of the atoms around the reacting bonds alone. Where a molecule has no bound empty level, its LUMO is a state of its box. A d band's centre is taken from 10 eV below the Fermi level to 5 eV above. The dipole is the whole cell's, and is positive where its positive end is on top.", "in_order": [{"state": "the surface before the step", "is": "a minimum", "bonded_neighbours_Å": {"Mo49": "O65 2.02, 10 Mo at 2.60 to 3.18", "O68": "Mo52 2.02, Mo53 2.04, Mo56 2.05"}, "bader_charges_e": {"Mo49": 0.37, "O68": -1.09}, "work_function_eV": 5.17, "d_band_centres_from_the_fermi_level_eV": {"Mo49": -0.53}, "dipole_e_Å": -0.25}, {"state": "the arriving gas", "is": "a molecule of HBr", "lengths_Å": {"Br73–H74": 1.42}, "stiff_vibrations_per_cm": [2637], "bonded_neighbours_Å": {"Br73": "H74 1.42", "H74": "Br73 1.42"}, "bader_charges_e": {"Br73": -0.13, "H74": 0.13}, "homo_lumo_gap_eV": {"r²SCAN+rVV10": 6.8}}, {"state": "the adsorbed complex", "is": "a minimum off the path, the lowest that was found with the gas whole, which may lie at another site", "lengths_Å": {"Br73–H74": 1.47, "Br73–Mo49": 3.0, "Br73–Mo61": 3.34}, "stiff_vibrations_per_cm": [2087], "bonded_neighbours_Å": {"Mo49": "O65 2.07, 10 Mo at 2.60 to 3.22, Br73 3.00", "Mo61": "O69 2.04, O72 2.08, 10 Mo at 2.60 to 3.17", "Br73": "H74 1.47, Mo49 3.00", "H74": "Br73 1.47"}, "bader_charges_e": {"Mo49": 0.43, "Mo61": 0.6, "Br73": -0.2, "H74": 0.26, "sum over the atoms from the gas": 0.06}, "work_function_eV": 4.88, "dipole_e_Å": -0.07}, {"state": "the path's start", "is": "no minimum, but the point from which DFT's free relaxation began, as the potential's search placed it", "energy_eV": -0.27, "lengths_Å": {"Br73–H74": 1.42, "Mo49–Br73": 4.28, "O68–H74": 2.67}}, {"state": "the path's end", "is": "a minimum", "energy_eV": -1.68, "lengths_Å": {"Br73–H74": 2.75, "Mo49–Br73": 2.83, "O68–H74": 0.97}, "stiff_vibrations_per_cm": [3745], "bonded_neighbours_Å": {"Mo49": "O65 2.09, 10 Mo at 2.62 to 3.20, Br73 2.83", "O68": "H74 0.97, Mo56 2.07, Mo53 2.15, Mo52 2.26", "Br73": "Mo52 2.65, Mo64 2.76, Mo49 2.83", "H74": "O68 0.97"}, "bader_charges_e": {"Mo49": 0.43, "O68": -1.24, "Br73": -0.49, "H74": 0.63, "sum over the atoms from the gas": 0.13}, "work_function_eV": 4.76, "dipole_e_Å": 0.01, "other_bonds_since_the_reactants": "Mo52–Br73 and Mo64–Br73 formed"}]}, "structures": {"about": "Positions in Å of the reacting groups and the atoms that hold them, with the vacuum along +z. The minima and saddles are r²SCAN+rVV10's. The slab is periodic in its plane, so two bonded atoms may be printed a cell apart.", "the path's start": "Mo49 3.52 5.21 12.64; Mo52 4.43 2.65 12.64; Mo53 6.37 5.11 12.70; Mo56 7.28 2.54 12.70; Mo64 1.84 2.54 12.70; O68 5.85 3.49 13.82; Br73 3.68 4.15 16.78; H74 4.98 4.29 16.22", "the path's end": "Mo49 3.50 5.20 12.69; Mo52 4.43 2.59 12.71; Mo53 6.38 5.14 12.66; Mo56 7.32 2.52 12.68; Mo64 1.80 2.55 12.71; O68 6.04 3.49 14.00; Br73 3.21 3.45 14.90; H74 5.95 3.50 14.96"}, "run_times": ["search for the step's paths with the learned potential PET-MAD and D3(BJ) (74 atoms): 1,043 s on 16 vCPUs (AMD EPYC).", "starts for a second search with the learned potential PET-MAD and D3(BJ) (74 atoms): 168 s on 8 vCPUs (AMD EPYC).", "searches for saddles and their ends with a learned potential, and not DFT (74 atoms): 31 s on one shared H100.", "single points on a second search's paths with the learned potential PET-MAD and D3(BJ) (74 atoms): 49 s on 4 vCPUs (AMD EPYC).", "r²SCAN+rVV10 relaxation, with the learned potential PET-MAD choosing the steps, 4 runs (72 to 74 atoms): 107 to 763 s each on 16 vCPUs (AMD EPYC, Intel Xeon).", "r²SCAN+rVV10 single point, with a search for lower electronic states, 6 runs (72 to 74 atoms): 456 to 756 s each on 16 vCPUs (AMD EPYC, Intel Xeon).", "r²SCAN+rVV10 relaxation of a molecule in the DFT code, with the learned potential PET-MAD choosing the steps (2 atoms): 13 s on 8 vCPUs (AMD EPYC).", "r²SCAN+rVV10 single point of a molecule in the DFT code, with a search for lower electronic states (2 atoms): 16 s on 8 vCPUs (AMD EPYC).", "r²SCAN+rVV10 search for saddles and their ends in the DFT code, with the learned potential PET-MAD choosing the steps (74 atoms): 1,014 s on 16 vCPUs (AMD EPYC).", "rev-vdW-DF2 single point of a molecule in the DFT code, with a search for lower electronic states (2 atoms): 11 s on 8 vCPUs (AMD EPYC).", "RPBE single point of a molecule in the DFT code, with a search for lower electronic states (2 atoms): 6 s on 8 vCPUs (AMD EPYC).", "rev-vdW-DF2 single point, with a search for lower electronic states (72 atoms): 361 s on 16 vCPUs (Intel Xeon).", "RPBE single point, with a search for lower electronic states (72 atoms): 232 s on 16 vCPUs (AMD EPYC).", "rev-vdW-DF2 single points on 2 structures in the DFT code, with a search for lower electronic states (74 atoms): 501 s on 16 vCPUs (AMD EPYC).", "RPBE single points on 2 structures in the DFT code, with a search for lower electronic states (74 atoms): 461 s on 16 vCPUs (AMD EPYC).", "r²SCAN+rVV10 force constants by finite differences in the DFT code, 3 runs (72 to 74 atoms): 933 to 1,131 s each on 16 vCPUs (AMD EPYC, Intel Xeon).", "r²SCAN+rVV10 force constants by finite differences in the DFT code (2 atoms): 20 s on 8 vCPUs (AMD EPYC)."]}